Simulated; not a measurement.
{"formula": "Sr2MgTeO6", "space_group": "Fm-3m", "property": "Seebeck coefficient against doping and temperature", "of": {"carriers": "holes"}, "method": {"name": "Boltzmann equation at a constant relaxation time, on HSE06's bands with spin–orbit coupling, as our own script fitted them to its levels and r²SCAN's", "program": "The DFT code and BoltzTraP2 26.3.1", "known_error": "In our only tests with gaps over 1 eV in r²SCAN, on three oxides and TiCoSb, whose gaps reach 2.2 eV, it fell short of all 14 measured coefficients, typically by a third."}, "notes": ["BoltzTraP2 interpolated the bands from 66 k-points that symmetry leaves distinct, and misses further points near the edges by about 1 meV.", "Each mass is that of one parabolic band with as many holes and the same conductivity or Seebeck coefficient.", "While one sign of carrier conducts, the coefficient depends on how the relaxation time changes with energy, and not on its length. The second set of values has scattering in proportion to the density of states, which in doped crystals missed measurements by more, nearly always falling short, and sometimes had the wrong sign.", "Doping only moves the Fermi level in the static crystal's bands, which is crude at 10²¹ per cm³. Phonon drag and polarons are left out, and whether the crystal can be so doped or so heated isn't calculated.", "The remaining notes are on the crystal's structure and ground state.", "The gap in r²SCAN is typically 20 to 30% too narrow, by our tests."], "caution": "Some of these results are doubtful; see the notes after them.", "values": {"net_doping_per_cm3": [1e+18, 1e+19, 1e+20, 1e+21], "seebeck_coefficient_microvolt_per_K": {"300 K": [713, 515, 320, 144], "600 K": [797, 599, 401, 208], "900 K": [835, 637, 438, 241]}, "seebeck_coefficient_with_scattering_by_density_of_states_microvolt_per_K": {"300 K": [639, 442, 252, 107], "600 K": [753, 555, 359, 178], "900 K": [804, 606, 408, 216]}, "conductivity_over_relaxation_time_1e18_per_ohm_m_s": {"300 K": [0.015, 0.15, 1.5, 15], "600 K": [0.014, 0.14, 1.4, 14], "900 K": [0.013, 0.13, 1.3, 13]}, "fermi_level_below_the_valence_band_top_eV": {"300 K": [-0.14, -0.08, -0.02, 0.06], "600 K": [-0.35, -0.23, -0.11, 0.03], "900 K": [-0.57, -0.39, -0.21, -0.02]}, "conductivity_mass_in_electron_masses": {"300 K": [1.9, 1.9, 1.9, 1.9], "600 K": [2.0, 2.0, 2.0, 2.0], "900 K": [2.1, 2.1, 2.1, 2.1]}, "seebeck_mass_in_electron_masses": {"300 K": [5.5, 5.5, 5.6, 5.8], "600 K": [5.3, 5.3, 5.3, 5.1], "900 K": [4.7, 4.7, 4.7, 4.5]}, "highest_power_factor_over_relaxation_time_1e10_W_per_m_K2_s": {"300 K": 31, "600 K": 61, "900 K": 76}, "doping_at_that_power_factor_per_cm3": {"300 K": 1e+21, "600 K": 1e+21, "900 K": 1e+21}, "seebeck_coefficient_at_that_power_factor_microvolt_per_K": {"300 K": 144, "600 K": 208, "900 K": 241}, "gap_of_these_bands_eV": 4.49}, "structure": {"cell": {"a": 7.922}, "sites": [["Sr", "8c", 0.25, 0.25, 0.25], ["Mg", "4a", 0, 0, 0], ["Te", "4b", 0.5, 0.5, 0.5], ["O", "24e", 0.2585, 0, 0]], "relaxed_in": "r²SCAN", "starting_structure": "a calculated one from the Open Quantum Materials Database"}, "ground_state": {"method": "r²SCAN", "program": "dft", "energy_above_hull_meV_per_atom": 0, "magnetic_order": "none"}, "notes_on_the_results": {"notes": ["The bands are r²SCAN's, corrected by a fit to HSE06's own levels at 38 k-points. Near the edges the fit misses a point that is left out of it by about 1 meV, on average.", "The bands have a gap of 4.49 eV, against a gap of 3.44 eV in r²SCAN with spin–orbit coupling.", "Within 0.3 eV of their top, the valence bands have maxima at Γ (one valley, shared by 2 bands) and at Γ (one valley, 0.02 eV lower).", "The highest power factor is sought among the dopings of 10¹⁷ to 10²¹ per cm³ that give the coefficient the carriers' own sign, and leave the Fermi level within 0.5 eV of the gap. At 300, 600 and 900 K it is still rising at one of those limits."]}, "run_times": {"this_property": ["r²SCAN+SOC single point with band energies, 3 runs (10 atoms, 4×4×4 k-mesh): from 9 s (bands at 8 k-points) to 14 s (bands at 20 k-points) on 4 vCPUs (Intel Xeon), summing to 35 s.", "r²SCAN+SOC single point with band energies (10 atoms, 4×4×4 k-mesh, bands at 64 k-points): 18 s on 16 vCPUs (Intel Xeon).", "Gaussian-process model of a hybrid's correction to the bands, 3 runs: 1 to 2 s each on 4 vCPUs (AMD EPYC), summing to 5 s.", "HSE06+SOC single point with band energies, 2 runs (10 atoms, 4×4×4 k-mesh, light settings): 51 s (bands at 12 k-points) and 98 s (bands at 18 k-points) on 16 vCPUs (Intel Xeon).", "BoltzTraP2, band interpolation and Boltzmann transport (10 atoms, 7 bands, 66 irreducible k-points): 6 s on 4 vCPUs (AMD EPYC).", "BoltzTraP2, band interpolation and search for valleys (10 atoms, 7 bands, 66 irreducible k-points): 3 s on 4 vCPUs (AMD EPYC).", "Together these used 48 vCPU-minutes."]}}